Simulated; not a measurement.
{"formula": "CaTiIrO6", "space_group": "P-31c", "property": "electric field gradients and quadrupole couplings", "method": {"name": "r²SCAN", "program": "dft", "known_error": "These runs use the DFT code's usual PAW data, as the ground state did."}, "notes": ["The gradients are for atoms at rest. Vzz is the tensor's principal value of largest size. A coupling is the size of eQVzz/h, for the isotope's tabulated quadrupole moment Q (Stone, IAEA, INDC(NDS)-0833, 2021).", "Spin–orbit coupling is left out, which can move the gradients at and beside Ir. In our tests it moved some heavy elements' by next to nothing, and Bi's in Bi₂Se₃ by over half.", "The gradients are those of the magnetic state, whose order, uneven filling of the orbitals or slight distortion can give a site a gradient or an asymmetry that the structure's symmetry forbids. Where it makes a site's atoms differ, the largest is given. An NQR line leaves out the hyperfine field of that order, which would split it.", "The gradient at Ir depends on how its open d shell is filled, which spin–orbit coupling, left out here, can change. In our tests on four salts of Fe with nearly degenerate d orbitals, the splittings were mostly 1.6 to 3 times too large.", "The remaining notes are on the crystal's structure and ground state.", "With spin–orbit coupling a gap in r²SCAN is usually too narrow, so it needn't be nearer the real one than the gap without.", "The magnetic orders were compared without spin–orbit coupling, which is strong on Ir, and can change which is lowest.", "r²SCAN can choose the wrong magnetic order, or give one to a crystal that really has none."], "caution": "The crystal's structure or ground state is in some doubt; see the notes after the results.", "structure": {"cell": {"a": 5.121, "c": 10.014}, "sites": [["Ca", "2b", 0, 0, 0], ["Ti", "2c", "1/3", "2/3", 0.25], ["Ir", "2d", "2/3", "1/3", 0.25], ["O", "12i", 0.0049, 0.3695, 0.6443]], "relaxed_in": "r²SCAN", "starting_structure": "a calculated one from the Alexandria database"}, "values": {"sites": {"Ca": {"Vzz_1e21_V_per_m2": -1.21, "asymmetry": 0.12, "isotope": "43Ca", "quadrupole_coupling_size_MHz": 1.19, "highest_NQR_line_MHz": 0.254}, "Ti": {"Vzz_1e21_V_per_m2": 1.29, "asymmetry": 0.05, "isotope": "49Ti", "quadrupole_coupling_size_MHz": 7.72, "highest_NQR_line_MHz": 1.65}, "Ir": {"Vzz_1e21_V_per_m2": 2.5, "asymmetry": 0.18, "Vzz_axis": "along c", "isotope": "191Ir", "quadrupole_coupling_size_MHz": 49.3, "highest_NQR_line_MHz": 24.8}, "O": {"Vzz_1e21_V_per_m2": 6.56, "asymmetry": 0.17, "isotope": "17O", "quadrupole_coupling_size_MHz": 4.06, "highest_NQR_line_MHz": 1.21}}}, "ground_state": {"method": "r²SCAN", "program": "dft", "energy_above_hull_meV_per_atom": 39, "magnetic_order": "antiferromagnetic", "kind_of_order_is_decided_in_this_method": null}, "notes_on_the_results": {"notes": ["By Löwdin's projections in the DFT code, Ir's d orbitals hold 6.53 electrons, and dxy + dx²−y² − (dxz + dyz)/2 − dz² is −0.03, with z along the axis of Vzz. These counts move charge from anions to cations, so they compare only between sites with like neighbours, and to about 0.03 electron. A positive imbalance makes Vzz more positive, but uneven p orbitals, which aren't counted, often outweigh it.", "The gradient at Ir is less sure than the known error says.", "The remaining notes are on the crystal's structure and ground state.", "The magnetic order is undecided, since the states that were compared may fill their orbitals differently.", "The ground state's band edges weren't searched for again with spin–orbit coupling, so its gap with that may be too wide.", "Without a U, the gap in r²SCAN of a compound with moments on an open d shell can be several times too narrow.", "We don't give a verdict on whether the magnetic order is decided, which is in doubt."]}, "run_times": {"this_property": ["r²SCAN single point with electric field gradients (36 atoms, 90 k-points, spin-polarised): 63 s on 16 vCPUs (Intel Xeon).", "r²SCAN single point (36 atoms, 90 k-points, spin-polarised): 36 s on 16 vCPUs (AMD EPYC).", "Together these used 26 vCPU-minutes."]}}